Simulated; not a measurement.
{"formula": "BaSrAl", "space_group": "I4mm", "property": "relaxed structure and formation energy", "method": {"name": "r²SCAN", "program": "dft", "known_error": "On layered and molecular crystals in our tests, it missed measured formation enthalpies by 0.09 eV per atom on average, and without dispersion forces made volumes 4% too large. Its competing phases and elements may have used any of our builds. Put on one zero, their energies agreed within 0.13 meV per atom in nine of ten, but about one magnetic run in fifty ended in another state."}, "notes": ["A learned potential took the relaxation's first steps, and DFT finished it. No distortion of lower symmetry was looked for, except any that an order of spins or orbitals brings, so the crystal may be unstable against one.", "The hull is built from a list of measured and predicted phases of these elements, in the same method. Most of those were relaxed by a learned potential and then loosely by DFT, which in a few left the potential's cell as it was.", "The states at the Fermi level are averaged over about 0.1 eV.", "The formation energy is relative to bcc Ba, fcc Sr (ferromagnetic in r²SCAN, unlike the real metal; the moments lower that metal by about 8 meV per Sr atom) and fcc Al.", "Our list of phases has no other structure of this formula, so none was compared."], "caution": "Some of these results are doubtful; see the notes after them.", "structure": {"cell": {"a": 4.112, "c": 15.002}, "sites": [["Ba", "2a", 0, 0, 0], ["Sr", "2a", 0, 0, 0.256], ["Al", "2a", 0, 0, 0.6383]], "relaxed_in": "r²SCAN", "before_relaxation": {"source": "a calculated one from the Alexandria database", "space_group": "I4mm", "cell": {"a": 4.094, "c": 14.887}, "sites": [["Ba", "2a", 0, 0, 0], ["Sr", "2a", 0, 0, 0.2601], ["Al", "2a", 0, 0, 0.6393]]}}, "values": {"formation_energy_eV_per_atom": -0.104, "energy_above_hull_meV_per_atom": 78, "cohesive_energy_eV_per_atom": 2.58, "band_gap_eV": 0.0, "states_at_fermi_level_per_eV_per_atom": 0.68, "unenhanced_sommerfeld_coefficient_mJ_per_K2_per_mol_of_atoms": 1.59, "density_g_per_cm3": 3.3, "volume_Å3_per_atom": 42.28, "magnetic_order": "ferromagnetic", "kind_of_order_is_decided_in_this_method": false, "net_moment_μB_per_formula_unit": 0.32, "dimensions_of_bonding": 2, "is_polar": true, "nearest_neighbours_Å": {"Sr–Al": 3.4, "Ba–Al": 3.57}, "neighbours": {"Ba": "4 Al at 3.57 Å, 1 Sr at 3.84 Å and 4 Ba at 4.11 Å", "Sr": "4 Al at 3.40 Å, 1 Ba at 3.84 Å and 4 Sr at 4.11 Å", "Al": "4 Sr at 3.40 Å and 4 Ba at 3.57 Å"}, "lowest_mixture_of_other_formulas": [{"formula": "Sr8Al7", "space_group": "P2_13", "share_of_atoms": 0.547, "formation_energy_eV_per_atom": -0.244, "structure_is_from": "the Materials Project"}, {"formula": "Ba13Sr2", "space_group": "P-1", "share_of_atoms": 0.312, "formation_energy_eV_per_atom": -0.022, "structure_is_from": "Alexandria"}, {"formula": "Ba4Al5", "space_group": "P6_3/mmc", "share_of_atoms": 0.141, "formation_energy_eV_per_atom": -0.292, "structure_is_from": "the Materials Project"}], "energy_above_that_mixture_meV_per_atom": 78}, "notes_on_the_results": {"notes": ["The strongest bonds, judged by their lengths, form layers, and the shortest contact between those is Ba–Sr at 4.67 Å.", "The magnetic order is undecided, since no order with opposed spins was tried. DFT often gives a metal weak moments that the real one lacks, so this one's may not be real."]}, "run_times": {"relaxation_and_ground_state": ["The learned potential PET-MAD, first guess at the structure, which DFT may not use (3 atoms): 16 s on 4 vCPUs (AMD EPYC).", "r²SCAN single point, 4 runs (3 atoms): from 8 s (243 k-points, light settings) to 16 s (243 k-points, spin-polarised, light settings) on 4 vCPUs (Intel Xeon), summing to 47 s.", "r²SCAN relaxation (3 atoms, 400 k-points, spin-polarised, 6 steps): 86 s on 4 vCPUs (Intel Xeon).", "r²SCAN relaxation, 2 runs (3 atoms, 1,728 k-points, 5 steps): 30 s and 67 s (spin-polarised) on 16 vCPUs (Intel Xeon).", "r²SCAN single point with band energies (3 atoms, 1,728 k-points, bands at 172 k-points, spin-polarised): 46 s on 16 vCPUs (Intel Xeon).", "Together these used 48 vCPU-minutes."]}}